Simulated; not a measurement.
{"formula": "ScZr2Zn5", "space_group": "I4/mmm", "property": "orbital make-up of the electronic states", "method": {"name": "r²SCAN, with Löwdin's projections of the states", "program": "our DFT code", "known_error": "In our tests on 61 crystals, our DFT code and VASP agreed within 0.05 eV on a centre and 1 point on a share nine times in ten, but another choice of orbitals often changes a share by 10 to 60% of itself, and typically moves a centre by 0.1 eV, or by 0.3 for an early metal's d and 0.7 for a metal's p."}, "notes": ["Our DFT code projects the states on free atoms' orbitals, made orthogonal by Löwdin's method, and our own script averages over energy, so counts and shares are approximate.", "A shell's centre is the mean energy of the middle 80% of its filled states, over all its element's atoms, and its marks are the means around their 10% and 90% points. Its count includes its share of the bonds, so a formally empty shell has one too.", "In our tests against measurement (in arXiv:1505.05245 and arXiv:2007.11150), r²SCAN put the d states of Zn and Cd 1.6 to 3.2 eV too high.", "Energies are from the Fermi level, and states are counted down to −17 eV. A shell may have gaps between its marks, so its centre is a mean and needn't be a level. Weight in a distant band can pull a mark far out, and the centre too.", "Densities of states are of both spins, and are converged to about 5%, except beside narrow peaks and in dips. Those at the Fermi level are averaged over about 0.1 eV, so beside a steep edge they take in its tail.", "The rest of the states lies in shells that aren't named, such as most elements' outer s, or in no orbital, as between the atoms. Most metals' empty p shells aren't projected on, so their neighbours' counts and shares take in part of that weight.", "The d shell of Sc is wide enough to take in part of the neighbours' states, so its weight in the filled states and at the Fermi level can be too high."], "structure": {"cell": {"a": 4.468, "c": 13.642}, "sites": [["Sc", "2a", 0, 0, 0], ["Zr", "4e", 0, 0, 0.2602], ["Zn", "2b", 0, 0, 0.5], ["Zn", "8g", 0, 0.5, 0.1151]], "relaxed_in": "r²SCAN", "starting_structure": "a calculated one from the Alexandria database"}, "values": {"filled_shells": {"Sc 3d": {"electrons_per_atom": 2.5, "centre_eV": -1.84, "lower_mark_eV": -5.7, "upper_mark_eV": -0.3}, "Zr 4d": {"electrons_per_atom": 3.6, "centre_eV": -1.73, "lower_mark_eV": -4.8, "upper_mark_eV": -0.3}, "Zn 3d": {"electrons_per_atom": 9.9, "centre_eV": -7.46, "lower_mark_eV": -7.8, "upper_mark_eV": -7.1}}, "states_at_the_fermi_level_per_eV_per_atom": 0.46, "mean_states_per_eV_per_atom_in_ranges_from_the_fermi_level": {"−1.5 to 0 eV": 0.62, "−0.3 to 0 eV": 0.52, "0 to 0.3 eV": 0.39, "0 to 1.5 eV": 0.41}, "shares_at_the_fermi_level_percent": {"Zr 4d": 57, "Sc 3d": 18, "Zn 3d": 2, "the rest": 23}, "states_at_the_fermi_level_per_eV_per_atom_of_its_element": {"Sc 3d": 0.68, "Zr 4d": 1.05, "Zn 3d": 0.012}}, "ground_state": {"method": "r²SCAN", "program": "our DFT code", "energy_above_hull_meV_per_atom": 64, "magnetic_order": "none"}, "notes_on_the_results": {"notes": ["Within 1.5 eV of the Fermi level the density of states, per eV and atom and averaged over about 0.1 eV, is highest (0.96) at −0.90 eV. It stays above half of that from −1.88 to −0.53 eV, which reaches beyond those 1.5 eV. Within 1.5 eV of the Fermi level it is lowest (0.29) at +0.40 eV."]}, "run_times": {"this_property": ["Our DFT code, r²SCAN single point with density of states (8 atoms, 9×9×9 k-mesh, 16×16×16 k-mesh for the density of states): 18 s on 16 vCPUs (AMD EPYC)."]}}